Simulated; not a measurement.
{"material": "amorphous Si₁₆Se₇₃Te₁₁", "family": "selector and phase-change alloys", "design": {"base": "Se", "second": "Te", "second_percent": 11, "third": "Si", "third_percent": 16, "fourth": null, "fourth_percent": 0}, "nominal_atomic_percent": {"Se": 73.0, "Si": 16.0, "Te": 11.0}, "method": "One cell of this glass, which learned potentials quenched from the melt and DFT then relaxed. One cell's values scatter about the glass's. The melts were cooled under a load, which was chosen to bring six trial glasses near their measured densities. So fast a quench leaves more disorder than a real glass has, and the composition may really crystallise or unmix. VASP then calculated the cells in r²SCAN+rVV10 at one k-point, without spin. A cell counts as relaxed if no force is over 0.15 eV/Å. A learned potential proposes how the ions follow a strain or a field, and directions in which it slides are pinned. That can leave one cell's modulus a fifth too high. The moduli are Voigt's averages, an upper bound. Neighbours are counted within 0.4 Å of the sum of their covalent radii but not across four-membered rings, and their means are over the atoms. The mean bond length averages each kind of bond's median. The formation energy is from the elements' crystals and molecules, whose runs had their own cutoff and k-meshes, with no correction. The electrons' responses are plain r²SCAN's. The spectrum is of independent electrons on a finer mesh, with the empty bands raised by HSE06's shift. Tauc's line is fitted where α is 100,000 to 400,000 per cm. The index is at 1550 nm, from that spectrum alone. The index leaves out the defects' absorption, below the Tauc gap or under 0.25 eV in r²SCAN. A nearly gapless cell's index can be a fifth from the others'.", "check_against_measurements": {"summary": "Against measurements on chalcogenide films and glasses, this method's mean error, and its root-mean-square error in a change, were: density 3% low and 4% (32 cases, and 1 with no value); Young's modulus 14% low and 20% (32 cases); index 7% high and 11% (18 cases); dielectric constant κ 4% high and 24% (8 cases, and 2 with no value); Tauc gap 22% low and 29% (27 cases). Over amorphous materials of all sorts, they were 1% high and 2% for 50 bond lengths, and 1% high and 13% for 53 coordination numbers. Between like materials the Tauc gap did no better than predicting no change. There were too few cases to judge dielectric constant κ. No formation energy or thermal conductivity was compared.", "properties": {"density": {"bar": "met", "least_change_taken_as_resolved": "10%"}, "Young's modulus": {"bar": "missed, with an error in a change of 20%, against a bar of 13% and 44% for predicting no change", "least_change_taken_as_resolved": "22%"}, "refractive index": {"bar": "missed, with an error in a change of 11%, against a bar of 3.5% and 22% for predicting no change", "least_change_taken_as_resolved": "13%"}, "mean bond length": {"bar": "missed, with an error in a change of 2.7% among films, against a bar of 2% and 22% for predicting no change", "least_change_taken_as_resolved": "4%"}, "mean coordination number": {"bar": "missed, with an error in a change of 13% (15% among films), against a bar of 10% and 69% for predicting no change", "least_change_taken_as_resolved": "17%"}}, "failed": {"Tauc gap, between like materials": "an error in a change of 29%, against a bar of 9% and 24% for predicting no change"}}, "atoms_in_the_cell": {"Se": 73, "Si": 16, "Te": 11}, "density_g_per_cm3": 4.137, "youngs_modulus_gpa": 14.772, "mean_coordination": 2.32, "mean_bond_length_angstrom": 2.371, "formation_energy_ev_per_atom": -0.14, "refractive_index": 2.676, "tauc_gap_ev": 1.396, "bulk_modulus_gpa": 11.639, "shear_modulus_gpa": 5.732, "hse06_gap_between_levels_at_gamma_ev": 0.343, "failures": ["It gave no response to a field. Its gap in r²SCAN is under 0.25 eV, which is too narrow for a finite field."], "structure_from_the_learned_potential": {"cubic_cell_side_angstrom": 14.571, "positions_angstrom": {"Se": [[5.902, 12.212, 6.097], [6.017, 8.673, 4.694], [6.566, 9.166, 8.671], [1.676, 2.212, 2.342], [7.54, 2.741, 8.911], [2.419, 6.778, 9.057], [8.81, 7.407, 2.76], [6.482, 11.817, 14.14], [13.63, 6.461, 9.877], [4.407, 4.283, 2.48], [6.39, 6.282, 12.621], [4.32, 12.894, 11.14], [8.868, 3.764, 12.06], [11.136, 1.868, 9.601], [2.271, 11.537, 13.783], [7.926, 5.121, 5.867], [5.507, 7.252, 7.731], [4.017, 11.514, 3.199], [9.764, 1.059, 14.561], [7.567, 1.236, 5.662], [10.691, 2.965, 6.01], [6.355, 0.609, 12.824], [2.448, 5.351, 1.659], [0.656, 12.788, 4.75], [4.277, 0.392, 0.748], [12.429, 8.175, 2.332], [14.058, 4.885, 4.07], [1.472, 10.138, 9.713], [1.105, 8.234, 13.78], [2.173, 7.315, 2.898], [0.657, 10.475, 2.345], [2.469, 13.773, 5.978], [11.7, 11.673, 3.195], [13.201, 12.772, 10.267], [7.859, 11.134, 2.93], [9.4, 10.04, 5.785], [2.687, 0.893, 13.569], [7.981, 12.219, 10.774], [7.095, 5.459, 0.145], [3.651, 1.974, 10.395], [4.288, 0.671, 8.474], [5.535, 3.734, 0.517], [3.416, 10.504, 8.506], [8.667, 3.4, 2.718], [0.363, 0.957, 8.5], [13.397, 5.69, 0.218], [13.59, 4.3, 7.759], [9.907, 0.112, 10.66], [4.271, 2.266, 6.819], [7.12, 14.492, 2.312], [13.535, 13.781, 12.412], [1.066, 5.784, 10.764], [10.442, 10.075, 9.174], [13.563, 14.335, 1.092], [0.03, 1.167, 11.728], [4.272, 9.077, 11.699], [11.286, 6.694, 5.842], [13.242, 8.507, 11.277], [11.319, 4.708, 0.704], [4.541, 8.656, 0.618], [5.938, 1.111, 3.994], [4.611, 5.849, 9.351], [2.878, 10.004, 6.238], [12.963, 10.841, 14.252], [10.966, 8.782, 11.106], [0.211, 7.584, 6.128], [10.688, 0.396, 3.513], [12.198, 12.957, 6.997], [2.801, 0.116, 2.546], [0.016, 3.947, 13.769], [10.167, 5.38, 9.017], [10.014, 13.286, 0.297], [3.006, 5.09, 5.638]], "Si": [[9.426, 3.384, 9.875], [1.288, 6.174, 4.67], [10.05, 5.011, 6.747], [8.129, 9.152, 4.027], [8.651, 3.13, 4.996], [4.232, 0.441, 11.964], [6.39, 12.963, 12.157], [13.012, 10.31, 1.937], [11.59, 13.567, 1.94], [3.072, 9.399, 13.591], [3.719, 11.977, 5.437], [0.587, 10.282, 0.07], [5.979, 10.928, 4.203], [13.384, 5.757, 6.097], [5.747, 8.36, 13.284], [9.015, 1.217, 2.143]], "Te": [[13.299, 0.588, 6.62], [1.701, 3.165, 7.049], [12.841, 3.053, 11.995], [13.814, 1.7, 2.805], [7.822, 9.77, 13.358], [7.711, 0.024, 9.301], [10.712, 5.379, 12.852], [0.964, 12.735, 9.321], [14.025, 11.204, 6.214], [10.204, 8.631, 1.029], [8.931, 8.499, 7.788]]}}, "structure_relaxed_by_dft": {"cubic_cell_side_angstrom": 14.514, "positions_angstrom": {"Se": [[5.743, 12.099, 6.121], [6.064, 8.665, 4.604], [6.883, 9.311, 8.936], [1.547, 2.305, 2.602], [7.618, 2.798, 8.928], [2.755, 5.469, 9.223], [8.892, 7.488, 2.646], [6.648, 11.466, 13.829], [13.742, 6.445, 10.381], [4.209, 4.291, 2.62], [6.164, 5.853, 12.564], [4.549, 12.577, 10.778], [9.048, 3.759, 12.196], [11.202, 2.069, 9.659], [2.421, 11.471, 13.512], [7.839, 5.255, 5.869], [5.766, 7.511, 7.829], [4.031, 11.522, 3.097], [9.67, 1.25, 0.025], [7.443, 1.322, 5.687], [10.572, 3.058, 6.037], [6.409, 0.266, 12.767], [2.257, 5.419, 1.786], [0.416, 12.857, 4.77], [4.05, 0.389, 0.712], [12.528, 8.338, 2.137], [13.958, 4.958, 4.189], [1.175, 9.801, 9.454], [1.06, 8.248, 13.746], [2.091, 7.403, 3.021], [0.735, 10.701, 2.211], [2.355, 13.645, 5.947], [11.633, 11.743, 3.085], [13.223, 12.756, 10.227], [7.829, 11.212, 2.877], [9.369, 10.158, 5.7], [2.714, 0.623, 13.223], [8.29, 12.083, 10.512], [6.917, 5.175, 0.194], [3.768, 1.701, 10.221], [4.426, 0.554, 8.199], [5.25, 3.576, 0.676], [3.164, 9.799, 8.253], [8.532, 3.507, 2.756], [0.531, 0.759, 8.353], [13.504, 5.582, 0.234], [13.441, 4.199, 7.848], [10.03, 0.281, 10.675], [4.306, 2.35, 6.726], [6.936, 0.051, 2.285], [13.744, 13.926, 12.207], [1.267, 5.663, 11.142], [10.897, 9.936, 8.867], [13.351, 0.101, 1.124], [14.42, 1.522, 11.397], [4.187, 8.783, 11.492], [11.241, 6.749, 5.891], [13.247, 8.579, 11.515], [11.29, 4.918, 0.709], [4.528, 8.462, 0.478], [5.77, 1.187, 4.037], [5.088, 5.848, 9.374], [2.694, 9.819, 5.919], [13.019, 11.071, 14.058], [11.016, 8.847, 11.015], [0.238, 7.515, 6.429], [10.441, 0.413, 3.58], [11.903, 12.964, 7.132], [2.545, 0.111, 2.429], [14.472, 3.652, 13.864], [10.115, 5.563, 9.057], [9.92, 13.41, 0.236], [3.025, 5.112, 5.62]], "Si": [[9.423, 3.56, 9.951], [1.238, 6.241, 4.803], [9.946, 5.106, 6.8], [8.162, 9.217, 3.937], [8.519, 3.23, 5.029], [4.366, 0.125, 11.742], [6.596, 12.651, 11.867], [13.032, 10.517, 1.791], [11.438, 13.697, 1.923], [3.079, 9.276, 13.411], [3.6, 11.852, 5.346], [0.671, 10.392, 14.467], [5.951, 10.928, 4.153], [13.298, 5.735, 6.27], [5.655, 8.003, 13.075], [8.843, 1.325, 2.162]], "Te": [[13.028, 0.697, 6.888], [1.769, 3.169, 6.958], [12.548, 3.05, 12.15], [13.623, 1.768, 3.081], [7.812, 9.323, 13.072], [7.876, 0.061, 9.252], [9.993, 5.948, 13.275], [1.002, 12.403, 9.194], [13.704, 11.269, 6.248], [10.267, 8.697, 0.893], [9.039, 8.561, 7.705]]}}, "run_times": ["melt and quench on a learned NEP in LAMMPS, and an anneal on PET-MAD-S 1.6, 6 runs (100 atoms): 922 to 1,114 s each on 4 vCPUs (AMD EPYC).", "r²SCAN+rVV10 relaxation in VASP, 6 runs (100 atoms): 410 to 3,021 s each on 16 vCPUs (AMD EPYC, Intel Xeon).", "r²SCAN response to a field in VASP, 2 runs (100 atoms): 1,105 to 3,816 s each on 16 vCPUs (AMD EPYC, Intel Xeon).", "r²SCAN+rVV10 force constants in VASP, 2 runs (100 atoms): 635 to 672 s each on 16 vCPUs (Intel Xeon).", "r²SCAN+rVV10 elastic constants in VASP, 6 runs (100 atoms): 740 to 1,695 s each on 16 vCPUs (AMD EPYC, Intel Xeon).", "HSE06 levels in VASP, 4 runs (100 atoms): 160 to 184 s each on 16 vCPUs (AMD EPYC, Intel Xeon).", "r²SCAN optical spectrum in VASP, 4 runs (100 atoms): 499 to 811 s each on 16 vCPUs (AMD EPYC, Intel Xeon).", "r²SCAN response to a field in VASP, with no result, 2 runs: 83 to 91 s each on 16 vCPUs (AMD EPYC, Intel Xeon)."]}